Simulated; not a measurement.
{"formula": "Hf6AuSn2", "space_group": "P-62m", "property": "Mössbauer parameters", "of": {"nucleus": "197Au"}, "method": {"name": "r²SCAN", "program": "dft", "known_error": "Those of linear gold(I) were 11 to 38% too small, and those of square-planar gold(III) up to 1.9 mm/s off, most of all where the measured one is near zero."}, "notes": ["Spin–orbit coupling is left out, which can move the gradients at and beside Hf, Au and Sn. In our tests it moved some heavy elements' by next to nothing, and Bi's in Bi₂Se₃ by over half.", "The line was fitted to shifts from −1.47 to +2.45 mm/s, so one outside that range may be further off."], "values": {"sites": {"Au": {"isomer_shift_mm_per_s": null, "quadrupole_splitting_mm_per_s": 2.91, "Vzz_1e21_V_per_m2": 27.4, "asymmetry": 0, "Vzz_axis": "along c"}}}, "structure": {"cell": {"a": 7.858, "c": 3.625}, "sites": [["Hf", "3f", 0.3993, 0, 0], ["Hf", "3g", 0.7403, 0, 0.5], ["Au", "1a", 0, 0, 0], ["Sn", "2d", "1/3", "2/3", 0.5]], "relaxed_in": "r²SCAN", "starting_structure": "a calculated one from the Alexandria database"}, "ground_state": {"method": "r²SCAN", "program": "dft", "energy_above_hull_meV_per_atom": 17, "magnetic_order": "none"}, "notes_on_the_results": {"notes": ["The parameters are for atoms at rest. Velocities are for the γ ray of 77.3 keV. The splitting has the sign of eQVzz, for the ground level's tabulated quadrupole moment Q of +547 mb (Stone, IAEA, INDC(NDS)-0833, 2021).", "At Au the isomer shift comes out as +7.34 mm/s.", "By Löwdin's projections in the DFT code, Au's d orbitals hold 9.34 electrons, and dxy + dx²−y² − (dxz + dyz)/2 − dz² is +0.02, with z along the axis of Vzz. These counts move charge from anions to cations, so they compare only between sites with like neighbours, and to about 0.03 electron. A positive imbalance makes Vzz more positive, but uneven p orbitals, which aren't counted, often outweigh it.", "The isomer shift is against a source in Pt, from the density at the nucleus by a straight line that is fitted to the measured shifts of 12 sites. It misses those by nearly a fifth of their range, so the shift isn't given as a value."]}, "run_times": {"this_property": ["r²SCAN single point with electric field gradients (9 atoms, 2,783 k-points): 3.3 min on 4 vCPUs (Intel Xeon).", "r²SCAN single point with electric field gradients on a coarser k-mesh as a check (9 atoms, 1,152 k-points): 31 s on 4 vCPUs (AMD EPYC).", "r²SCAN single point (9 atoms, 686 k-points): 98 s on 4 vCPUs (Intel Xeon).", "Together these used 22 vCPU-minutes."]}}